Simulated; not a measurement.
{"formula": "Sr4Sn3O10", "space_group": "I4/mmm", "property": "band gap", "method": {"name": "HSE06, without phonons or spin–orbit coupling, but for the values that name the coupling", "program": "dft", "known_error": "In our tests on 31 oxides and halides of Zn, Cd, Ga, In, Ge, Sn or Sb, HSE06's gap was nearly always narrower than the measured one, by 0.55 eV on average."}, "notes": ["The change that spin–orbit coupling makes to the gap is from HSE06 made self-consistent with it.", "Coordinates of k are in the reciprocal axes of the conventional cell."], "values": {"band_gap_eV": 3.61, "gap_type": "indirect", "valence_top_at": "zone-boundary point k = (0.5, 0.5, 0)", "conduction_bottom_at": "Γ", "least_direct_gap_eV": 4.1, "least_direct_gap_at": "Γ", "band_gap_with_spin_orbit_eV": 3.62, "least_direct_gap_with_spin_orbit_eV": 4.09}, "structure": {"cell": {"a": 4.063, "c": 28.777}, "sites": [["Sr", "4e", 0, 0, 0.2963], ["Sr", "4e", 0, 0, 0.4304], ["Sn", "2a", 0, 0, 0], ["Sn", "4e", 0, 0, 0.1416], ["O", "4c", 0, 0.5, 0], ["O", "4e", 0, 0, 0.0706], ["O", "4e", 0, 0, 0.2127], ["O", "8g", 0, 0.5, 0.14]], "relaxed_in": "r²SCAN", "starting_structure": "a calculated one from the Open Quantum Materials Database"}, "ground_state": {"method": "r²SCAN", "program": "dft", "energy_above_hull_meV_per_atom": 20, "band_gap_eV": 2.67, "band_gap_with_spin_orbit_eV": 2.67, "magnetic_order": "none"}, "run_times": {"this_property": ["HSE06 single point with band energies, 2 runs (17 atoms, bands at 1 k-point): 24 s (25 k-points) and 67 s (49 k-points) on 16 vCPUs (Intel Xeon).", "HSE06+SOC single point with band energies (17 atoms, 25 k-points, bands at 1 k-point): 3.1 min on 16 vCPUs (AMD EPYC).", "Together these used 74 vCPU-minutes."]}}